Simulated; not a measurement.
{"formula": "Ag5Zn5Ga2", "space_group": "C2/m", "property": "plasma frequency and Fermi velocity", "method": {"name": "r²SCAN", "program": "The DFT code and BoltzTraP2 26.3.1", "known_error": "In our tests on 28 metals, its plasma frequencies missed the measured ones by 13% in the median and were mostly too high, most of all in the magnets Fe and FeSn, at 1.7 and 2.6 times the measured."}, "notes": ["BoltzTraP2 interpolated the bands from 2235 irreducible k-points. The sums over the Fermi surface are at 300 K, without spin–orbit coupling. The plasma frequency is Drude's, unscreened. All electrons are taken to have one mean free path λ, which isn't calculated. Correlations that make electrons heavier are left out."], "structure": {"cell": {"a": 12.135, "b": 3.924, "c": 8.924, "beta": 117.39}, "sites": [["Ag", "2a", 0, 0, 0], ["Ag", "4i", 0.158, 0, 0.4896], ["Ag", "4i", 0.2565, 0, 0.2442], ["Zn", "2d", 0, 0.5, 0.5], ["Zn", "4i", 0.3355, 0, -0.0009], ["Zn", "4i", 0.4128, 0, 0.7502], ["Ga", "4i", 0.085, 0, 0.7599]], "relaxed_in": "r²SCAN", "starting_structure": "a calculated one from the Alexandria database"}, "values": {"plasma_frequency_eV": 7.02, "rms_fermi_velocity_1e5_m_per_s": 11.2, "resistivity_times_mean_free_path_1e-16_ohm_m2": 11.8, "lowest_plasma_frequency_eV": 6.14, "highest_plasma_frequency_eV": 7.8, "resistivity_times_mean_free_path_along_best_axis_1e-16_ohm_m2": 9.86, "resistivity_times_mean_free_path_along_worst_axis_1e-16_ohm_m2": 14.8}, "ground_state": {"method": "r²SCAN", "program": "dft", "energy_above_hull_meV_per_atom": 55, "magnetic_order": "none"}, "notes_on_the_results": {"notes": ["The plasma frequency is 7.80 eV along b, 7.01 along a and 6.14 normal to the ab plane, with a root mean square of 7.02. On their own k-mesh, these sums have 0.24 states per eV and atom at the Fermi level.", "The resistivity times λ is 9.86 × 10⁻¹⁶ Ω m² along b, 11.7 along a and 14.8 normal to the ab plane, with a harmonic mean of 11.8."]}, "run_times": {"this_property": ["r²SCAN single point with band energies, 9 runs (12 atoms, 240 k-points): from 11 s (bands at 125 k-points) to 34 s (bands at 314 k-points) on 16 vCPUs, summing to 3.7 min.", "BoltzTraP2, band interpolation and Boltzmann transport, 4 runs (12 atoms, 8 bands): from 15 s (125 irreducible k-points) to 39 s (2,235 irreducible k-points) on 4 vCPUs (AMD EPYC), summing to 84 s.", "Together these used 64 vCPU-minutes."]}}